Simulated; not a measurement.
{"formula": "Rb4InU3O12", "space_group": "I4/mmm", "property": "effective masses", "method": {"name": "r²SCAN+U without spin–orbit coupling or phonons, as the bare bands' conductivity masses, averaged over each edge's carriers at 300 K", "program": "The DFT code and BoltzTraP2 26.3.1"}, "notes": ["A carrier's mass is the harmonic mean over directions.", "The distance to the next band is the least at one k-point, among the states within 0.1 eV of the edge.", "A density-of-states mass is that of one band with both spins which would hold as many carriers.", "The moments are held in their order, which a real crystal may have lost at 300 K. Another order, even of nearly the same energy, can halve or double a heavy mass.", "Values are capped at 50 mₑ. A heavier mass is only rough, and the interpolation's noise can make it far too light.", "The calculated cell is nearly 4 copies of a smaller one. That folds the bands, so the next band can be the same one, brought from another wavevector.", "These masses can depend strongly on the U, and with the same U two codes differed by a quarter in one of our tests. Real carriers in such a crystal may hop as small polarons, which are left out.", "In reality an actinide's 5f bands are much changed by spin–orbit coupling and by correlation, which are left out, so the figures for any edge that is made of them are only a rough guide.", "The remaining notes are on the crystal's structure and ground state.", "The ground state's moments on uranium are the spins alone, without the orbital moments that spin–orbit coupling brings. The real moments on uranium, and their order, may be quite different, or they may vanish.", "In our tests on UO₂, CeO₂ and CeF₃, the gap in r²SCAN+U was about 1 to 3 eV too narrow (against the measured gaps in Chen and Kaltsoyannis, J. Phys. Chem. C 126, 11426, 2022; Lukens et al., Chemical Science, 2023; and Itoh et al., Journal of Luminescence, 2009).", "With spin–orbit coupling a gap in r²SCAN+U is usually too narrow, so it needn't be nearer the real one than the gap without.", "r²SCAN+U can choose the wrong magnetic order, or give one to a crystal that really has none.", "With a U, an order of the f orbitals can distort a crystal far more than it really does."], "caution": "Some of these results are doubtful; see the notes after them.", "values": {"electron_mass_mₑ": "over 50", "electron_masses_by_direction_mₑ": {"in the ab plane": "over 50", "along c": "over 50"}, "electron_density_of_states_mass_mₑ": 19, "effective_density_of_conduction_states_at_300_K_per_cm3": 2e+21, "distance_to_the_next_conduction_band_of_its_spin_eV": 0.0, "distance_to_the_conduction_bottom_of_the_other_spin_eV": 0.02, "hole_mass_mₑ": "over 50", "hole_density_of_states_mass_mₑ": 13, "effective_density_of_valence_states_at_300_K_per_cm3": 1.2e+21, "distance_to_the_next_valence_band_of_its_spin_eV": 1.09, "distance_to_the_valence_top_of_the_other_spin_eV": 1.01}, "structure": {"cell": {"a": 8.597, "c": 8.556}, "sites": [["Rb", "8f", 0.25, 0.25, 0.25], ["In", "2a", 0, 0, 0], ["U", "2b", 0, 0, 0.5], ["U", "4c", 0, 0.5, 0], ["O", "4d", 0, 0.5, 0.25], ["O", "4e", 0, 0, 0.2557], ["O", "8i", 0.265, 0, 0], ["O", "8j", 0.2444, 0.5, 0]], "relaxed_in": "r²SCAN+U (U = 1 eV on uranium)", "starting_structure": "a calculated one from the Alexandria database"}, "ground_state": {"method": "r²SCAN+U", "program": "dft", "energy_above_hull_meV_per_atom": 25, "magnetic_order": "ferromagnetic", "kind_of_order_is_decided_in_this_method": false}, "notes_on_the_results": {"notes": ["Electrons: 87 mₑ in the ab plane and 63 along c, with a harmonic mean of 77. Their density-of-states mass, that of one band with both spins which would hold as many carriers as all their valleys do, is 18.6 mₑ. At the edge's own wavevector, the next band of its spin lies 0.03 eV higher. Among the states within 0.1 eV of the edge, that vertical distance falls to zero. The other spin's edge lies about 0.02 eV higher.", "Holes: 120 mₑ in all directions. Their density-of-states mass, that of one band with both spins which would hold as many carriers as all their valleys do, is 13.5 mₑ. At the edge's own wavevector, the next band of its spin lies 1.27 eV lower. Among the states within 0.1 eV of the edge, that vertical distance falls to about 1.09 eV. The other spin's edge lies about 1.01 eV lower.", "The gap of these bands, 1.39 eV, is well under HSE06's, 2.81, so their edges may be other states than the real ones, or have other shapes.", "The remaining notes are on the crystal's structure and ground state.", "The crystal's structure is within 0.1 Å of space group Im-3m.", "The crystal's relaxation began in space group Im-3m with 20 atoms in the primitive cell, and didn't keep that symmetry.", "The magnetic order is undecided, since the lowest states are too close to rank with confidence. The spins lie 7.4 Å or more apart and hardly couple, so they would be paramagnetic at all but the lowest temperatures."], "on_the_method": {"known_error": "We have no test on magnets or on bands as narrow as its electrons' and holes', whose masses depend strongly on the functional and the U, and whose real carriers often hop as small polarons."}}, "run_times": {"this_property": ["r²SCAN+U single point with band energies, 4 runs (20 atoms, 108 k-points, spin-polarised): from 31 s (bands at 27 k-points) to 2.2 min (bands at 320 k-points) on 16 vCPUs (Intel Xeon), summing to 5.8 min.", "BoltzTraP2, band interpolation and Boltzmann transport (20 atoms, 10 bands, 56 irreducible k-points): 6 s on 4 vCPUs (AMD EPYC).", "Together these used 94 vCPU-minutes."]}}